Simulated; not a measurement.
{"formula": "Gd2IrPb", "space_group": "P4/mmm", "property": "plasma frequency and Fermi velocity", "method": {"name": "r²SCAN", "program": "The DFT code and BoltzTraP2 26.3.1", "known_error": "In our tests on 28 metals, its plasma frequencies missed the measured ones by 13% in the median and were mostly too high, most of all in the magnets Fe and FeSn, at 1.7 and 2.6 times the measured."}, "notes": ["BoltzTraP2 interpolated the bands from 275 irreducible k-points. The sums over the Fermi surface are at 300 K, without spin–orbit coupling. The plasma frequency is Drude's, unscreened. All electrons are taken to have one mean free path λ, which isn't calculated. Correlations that make electrons heavier are left out.", "These are the figures of the magnetic order that is given, and can change much with that order.", "The remaining notes are on the crystal's structure and ground state.", "r²SCAN can give a metal moments that are too large, or that the real one lacks, and can choose the wrong order."], "structure": {"cell": {"a": 3.434, "c": 8.334}, "sites": [["Gd", "2g", 0, 0, 0.2075], ["Ir", "1c", 0.5, 0.5, 0], ["Pb", "1d", 0.5, 0.5, 0.5]], "relaxed_in": "r²SCAN", "starting_structure": "a calculated one from the Alexandria database"}, "values": {"plasma_frequency_eV": 4.04, "rms_fermi_velocity_1e5_m_per_s": 5.87, "resistivity_times_mean_free_path_1e-16_ohm_m2": 19.6, "lowest_plasma_frequency_eV": 1.77, "highest_plasma_frequency_eV": 4.79, "resistivity_times_mean_free_path_along_best_axis_1e-16_ohm_m2": 14.5, "resistivity_times_mean_free_path_along_worst_axis_1e-16_ohm_m2": 67.0}, "ground_state": {"method": "r²SCAN", "program": "dft", "energy_above_hull_meV_per_atom": 59, "magnetic_order": "antiferromagnetic"}, "notes_on_the_results": {"notes": ["The plasma frequency is 4.79 eV in the ab plane and 1.77 along c, with a root mean square of 4.04. On their own k-mesh, these sums have 0.45 states per eV and atom at the Fermi level.", "The resistivity times λ is 14.5 × 10⁻¹⁶ Ω m² in the ab plane and 67.0 along c, with a harmonic mean of 19.6."]}, "run_times": {"this_property": ["r²SCAN single point with band energies, 5 runs (8 atoms, 1,152 k-points, spin-polarised): from 30 s (bands at 56 k-points) to 63 s (bands at 320 k-points) on 16 vCPUs (Intel Xeon), summing to 3.5 min.", "BoltzTraP2, band interpolation and Boltzmann transport, 3 runs (8 atoms, 16 bands): from 16 s (56 irreducible k-points) to 19 s (126 irreducible k-points) on 4 vCPUs (AMD EPYC), summing to 51 s.", "Together these used 59 vCPU-minutes."]}}